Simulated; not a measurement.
{"material": "amorphous SiO₂/largely crystalline HfO₂ with an oxide layer of 75% Pb and 25% Ce", "family": "dipole layers between amorphous silica and largely crystalline hafnia", "design": {"dopant": "Pb", "codopant": "Ce", "share": 25}, "added_cations_1e14_per_cm2": {"Ce": 1.81, "Pb": 5.44}, "method": "Learned potentials made this structure. NEP89 quenched the two films, and PET-MAD relaxed them, and then, with every mass set to 25 u, melted the middle of the stack at 5000 K, held it at 3200 K for 4.5 ps, cooled it to 1400 K in 9 ps and then to 100 K, and relaxed it. r²SCAN at 500 eV (PAW, Γ point, dipole correction) then relaxed it for up to 12 steps, towards 0.12 eV/Å. Atoms tagged 0 stayed where the potentials put them, and those tagged 2 moved as one body. The undoped stacks' and crystalline oxides' values were calculated beforehand in the DFT code, with the same PAW files. A threshold shift is the vacuum step of a blank, which is the same stack with a layer of HfO₂, less this stack's.", "check_against_measurements": "This method missed its check: for six elements, differences between mean shifts were 0.32 V off, where 0.25 was allowed and predicting no change gives 0.44. That supports a large change's direction, and not its size. The other quantities are unchecked. No measured shift was compared for Ce. No measured shift was compared for Pb.", "limits": "There is no silicon channel, gate metal or fixed charge, and the layer was put at the interface by hand. The potentials have no explicit long-range electrostatics. PET-MAD's energies favour large dipoles more than r²SCAN's do, so it probably exaggerates differences between layers. The slab's free faces can set its gap. The melt's height is fixed by an assumed volume for each oxide, which the added thickness mostly repeats.", "note": "This is one small glass. Its step scatters from glass to glass by 0.6 to 1.2 V, depending on the layer, so only the mean of many is a prediction. A state's shares are as the DFT code divides it among the atoms, and another division would give other shares.", "zero_of_the_shifts": "The blank only adds HfO₂ to HfO₂, which should shift nothing, yet its vacuum step lies 0.26 ± 0.05 V from that of the stack with no layer, for an unknown cause. So the zero of these shifts is unsure by about that much, and those from the blank were mostly more negative than the measured ones.", "threshold_shift_of_all_cells_V": {"mean": -0.707, "standard_error": 0.065, "cells": 122, "mean_from_the_stack_with_no_layer": -0.448}, "r2SCAN": {"vacuum_step_hafnia_less_silica_eV": 0.764, "slab_gap_eV": 1.049, "highest_filled_state_shares": {"O": 0.94, "Si": 0.0, "Hf": 0.06, "Pb": 0.0, "Ce": 0.0}, "lowest_empty_state_shares": {"O": 0.04, "Si": 0.0, "Hf": 0.0, "Pb": 0.01, "Ce": 0.95}, "threshold_shift_V": -1.538, "largest_force_left_eV_per_angstrom": 0.119, "dopants": {"Ce": {"effective_coordination_number": 5.39, "oxygen_bond_angstrom": 2.277, "share_of_its_oxygens_on_Si": 0.09, "share_of_its_oxygens_on_Hf": 0.91}, "Pb": {"effective_coordination_number": 4.32, "oxygen_bond_angstrom": 2.422, "share_of_its_oxygens_on_Si": 0.52, "share_of_its_oxygens_on_Hf": 0.61}}, "Si_O_Si_bridges": 42, "oxygens_on_one_Si": 12, "O_O_bonds": 0}, "structure_from_the_learned_potentials": {"cell_angstrom": [10.5, 10.5, 30.0], "elements": "O O O O O O Si O O O O Si O Si O O O O O O Si Si O O O Si O O Si Si O O Si O O O Si Si O O O Si O Si O Si O O O O O Si Si Si O O Si Si O Si O Si O Si O O O Si O O O Si O O O Hf O O O Hf Hf Hf O O O Hf Hf O O O O O O O O O O O Hf O O Hf O Hf O Hf O O Hf Hf O O Hf O O Hf Hf Hf O O O O O Hf Hf Hf O O O O O O Hf O O O Hf Hf O O Hf Hf O O Pb Pb Pb O Pb Ce O O Pb O Ce O O O O Pb O O", "tags": "100011010110110101000100011010111101001101001011100110001101101100100010121122221211212212122221111112212112212121122112222121111212211211122212111111111111111111", "positions_angstrom": [[3.33, 2.844, 14.194], [0.661, 9.747, 8.358], [6.392, 0.08, 6.094], [7.056, 6.276, 7.983], [9.78, 3.846, 11.774], [6.572, 4.906, 10.087], [3.548, 4.322, 8.605], [4.884, 9.643, 10.626], [1.014, 5.761, 5.735], [1.842, 9.446, 10.789], [2.997, 5.439, 14.209], [2.032, 4.522, 6.034], [1.75, 7.736, 14.494], [6.384, 9.2, 10.093], [0.21, 8.219, 6.24], [8.566, 1.997, 9.628], [8.786, 9.761, 7.083], [3.364, 5.294, 9.869], [6.623, 9.384, 8.508], [3.448, 2.837, 9.252], [7.683, 5.137, 8.914], [2.983, 6.973, 13.786], [4.848, 4.446, 7.636], [6.923, 8.059, 6.158], [3.56, 4.6, 5.382], [10.183, 6.578, 9.712], [6.792, 7.699, 10.514], [0.083, 6.417, 8.147], [0.44, 9.475, 9.961], [8.781, 2.547, 8.108], [3.452, 7.808, 9.73], [1.362, 1.6, 12.75], [3.345, 9.396, 10.11], [4.351, 7.678, 14.389], [0.452, 0.403, 5.98], [1.794, 4.113, 12.255], [10.4, 6.648, 6.537], [6.131, 1.59, 6.661], [0.634, 5.928, 10.851], [1.468, 9.958, 15.808], [1.228, 3.154, 5.585], [1.927, 2.956, 13.454], [7.602, 1.926, 7.22], [0.953, 1.858, 6.546], [10.07, 8.139, 10.086], [5.069, 4.354, 6.029], [8.775, 5.858, 9.876], [2.708, 7.025, 12.147], [8.541, 1.457, 12.285], [2.431, 1.623, 7.156], [10.278, 2.245, 7.6], [0.364, 4.971, 12.154], [8.558, 0.846, 10.831], [3.51, 1.493, 8.348], [5.62, 2.829, 5.709], [5.017, 1.381, 7.814], [0.038, 4.7, 15.039], [6.521, 6.213, 11.146], [8.871, 6.285, 6.05], [3.558, 6.585, 10.835], [10.047, 0.171, 10.59], [7.275, 6.494, 6.392], [7.364, 5.944, 12.486], [0.603, 8.742, 15.055], [2.263, 4.556, 7.646], [8.531, 4.134, 7.976], [7.395, 10.266, 10.726], [10.399, 9.663, 6.913], [6.222, 5.468, 5.637], [3.064, 0.186, 9.157], [5.939, 4.816, 14.692], [7.186, 9.444, 6.972], [7.335, 8.817, 20.426], [4.076, 10.257, 24.605], [6.877, 5.406, 17.48], [9.716, 5.223, 20.352], [9.312, 2.61, 22.604], [7.572, 7.817, 24.56], [7.578, 10.26, 24.608], [5.823, 3.858, 24.188], [5.942, 2.209, 20.401], [7.575, 1.2, 23.083], [0.639, 3.678, 20.612], [7.642, 1.074, 20.934], [4.074, 2.564, 24.555], [1.618, 6.061, 17.858], [4.078, 6.444, 23.082], [9.325, 0.08, 22.794], [9.244, 3.438, 18.787], [4.073, 5.008, 24.613], [3.805, 5.735, 16.912], [2.318, 2.604, 22.602], [0.578, 5.004, 24.618], [9.32, 7.858, 22.602], [5.827, 0.081, 22.79], [2.206, 7.946, 17.674], [5.29, 7.698, 18.5], [0.187, 1.004, 17.667], [0.644, 9.496, 17.811], [7.868, 6.022, 20.519], [10.498, 0.869, 20.871], [5.828, 9.109, 24.18], [5.821, 2.608, 22.6], [5.629, 1.231, 17.148], [7.573, 5.009, 24.617], [0.162, 2.079, 19.374], [4.698, 3.908, 20.447], [0.568, 2.562, 24.558], [9.322, 3.859, 24.192], [5.428, 8.188, 20.519], [5.827, 5.328, 22.798], [3.977, 1.654, 21.001], [7.575, 6.448, 23.088], [6.46, 3.157, 18.733], [10.152, 9.293, 13.882], [2.329, 9.106, 24.18], [0.579, 6.442, 23.085], [8.9, 9.915, 20.772], [4.488, 6.477, 20.82], [2.334, 7.853, 22.596], [7.568, 2.566, 24.56], [4.082, 7.815, 24.553], [9.326, 5.332, 22.805], [2.692, 3.518, 20.651], [4.075, 1.195, 23.08], [4.19, 4.376, 15.402], [0.478, 6.431, 21.074], [10.486, 5.588, 13.624], [10.232, 6.057, 18.573], [0.584, 7.812, 24.552], [7.306, 2.05, 16.43], [2.327, 5.326, 22.795], [9.326, 9.111, 24.185], [4.45, 2.758, 16.658], [2.224, 2.168, 19.212], [0.576, 10.253, 24.611], [7.91, 3.718, 17.322], [3.336, 0.296, 19.56], [9.538, 9.318, 19.018], [2.323, 0.078, 22.792], [0.574, 1.194, 23.085], [2.324, 3.858, 24.188], [3.562, 0.145, 17.508], [5.828, 7.857, 22.596], [2.161, 1.657, 16.42], [6.611, 6.897, 14.506], [0.837, 2.388, 10.727], [2.642, 4.979, 19.188], [9.732, 0.895, 14.166], [4.138, 8.544, 16.685], [9.022, 4.362, 15.525], [4.971, 6.315, 11.562], [8.14, 7.397, 18.394], [5.684, 9.887, 16.27], [5.042, 5.35, 18.869], [5.481, 0.751, 19.089], [0.727, 3.289, 14.54], [4.09, 9.486, 20.782], [1.67, 9.86, 19.434], [7.769, 3.746, 13.308], [0.996, 5.204, 16.205], [10.296, 8.182, 16.366]]}, "structure_after_r2SCAN": {"cell_angstrom": [10.5, 10.5, 30.0], "elements": "O O O O O O Si O O O O Si O Si O O O O O O Si Si O O O Si O O Si Si O O Si O O O Si Si O O O Si O Si O Si O O O O O Si Si Si O O Si Si O Si O Si O Si O O O Si O O O Si O O O Hf O O O Hf Hf Hf O O O Hf Hf O O O O O O O O O O O Hf O O Hf O Hf O Hf O O Hf Hf O O Hf O O Hf Hf Hf O O O O O Hf Hf Hf O O O O O O Hf O O O Hf Hf O O Hf Hf O O Pb Pb Pb O Pb Ce O O Pb O Ce O O O O Pb O O", "tags": "100011010110110101000100011010111101001101001011100110001101101100100010121122221211212212122221111112212112212121122112222121111212211211122212111111111111111111", "positions_angstrom": [[3.503, 2.94, 14.051], [0.661, 9.747, 8.358], [6.392, 0.08, 6.094], [7.056, 6.276, 7.983], [9.918, 3.94, 11.769], [6.605, 4.899, 10.095], [3.548, 4.322, 8.605], [4.901, 9.649, 10.63], [1.014, 5.761, 5.735], [1.862, 9.402, 10.755], [3.225, 5.557, 14.022], [2.032, 4.522, 6.034], [2.145, 7.93, 14.478], [6.408, 9.217, 10.104], [0.21, 8.219, 6.24], [8.571, 2.003, 9.623], [8.786, 9.761, 7.083], [3.401, 5.325, 9.833], [6.623, 9.384, 8.508], [3.448, 2.837, 9.252], [7.683, 5.137, 8.914], [3.274, 7.105, 13.668], [4.848, 4.446, 7.636], [6.923, 8.059, 6.158], [3.56, 4.6, 5.382], [10.189, 6.604, 9.704], [6.842, 7.721, 10.504], [0.083, 6.417, 8.147], [0.449, 9.473, 9.962], [8.781, 2.547, 8.108], [3.535, 7.828, 9.625], [1.534, 1.656, 12.62], [3.37, 9.388, 10.09], [4.68, 7.766, 14.213], [0.452, 0.403, 5.98], [1.953, 4.168, 12.108], [10.4, 6.648, 6.537], [6.131, 1.59, 6.661], [0.731, 5.998, 10.772], [1.61, 10.2, 15.612], [1.228, 3.154, 5.585], [2.104, 3.017, 13.31], [7.602, 1.926, 7.22], [0.953, 1.858, 6.546], [10.037, 8.161, 10.069], [5.069, 4.354, 6.029], [8.793, 5.86, 9.864], [2.851, 7.191, 12.059], [8.656, 1.5, 12.268], [2.431, 1.623, 7.156], [10.278, 2.245, 7.6], [0.539, 5.05, 12.089], [8.595, 0.86, 10.835], [3.51, 1.493, 8.348], [5.62, 2.829, 5.709], [5.017, 1.381, 7.814], [0.283, 4.805, 14.918], [6.599, 6.229, 11.15], [8.871, 6.285, 6.05], [3.651, 6.631, 10.763], [10.073, 0.184, 10.565], [7.275, 6.494, 6.392], [7.486, 5.984, 12.452], [0.889, 8.868, 14.91], [2.263, 4.556, 7.646], [8.531, 4.134, 7.976], [7.41, 10.299, 10.738], [10.399, 9.663, 6.913], [6.222, 5.468, 5.637], [3.064, 0.186, 9.157], [6.146, 4.87, 14.599], [7.186, 9.444, 6.972], [7.612, 9.074, 20.221], [4.362, 10.533, 24.4], [7.133, 5.621, 17.241], [10.025, 5.459, 20.173], [9.598, 2.887, 22.398], [7.858, 8.093, 24.354], [7.864, 10.536, 24.403], [6.11, 4.134, 23.982], [6.215, 2.416, 20.209], [7.861, 1.476, 22.878], [0.925, 3.909, 20.413], [7.929, 1.308, 20.729], [4.36, 2.84, 24.35], [1.896, 6.263, 17.655], [4.364, 6.721, 22.877], [9.611, 0.357, 22.589], [9.508, 3.676, 18.595], [4.359, 5.284, 24.408], [4.07, 5.905, 16.713], [2.604, 2.88, 22.397], [0.865, 5.28, 24.412], [9.606, 8.134, 22.397], [6.113, 0.358, 22.585], [2.503, 8.146, 17.468], [5.537, 7.964, 18.281], [0.412, 1.19, 17.522], [0.892, 9.687, 17.655], [8.161, 6.267, 20.26], [10.787, 1.083, 20.66], [6.114, 9.386, 23.975], [6.107, 2.884, 22.394], [5.906, 1.403, 16.946], [7.86, 5.285, 24.412], [0.415, 2.319, 19.198], [4.974, 4.131, 20.229], [0.855, 2.838, 24.353], [9.608, 4.135, 23.987], [5.715, 8.464, 20.319], [6.113, 5.605, 22.593], [4.251, 1.883, 20.793], [7.861, 6.724, 22.882], [6.741, 3.343, 18.538], [10.451, 9.328, 13.688], [2.615, 9.382, 23.975], [0.865, 6.718, 22.88], [9.205, 10.105, 20.622], [4.807, 6.724, 20.592], [2.62, 8.13, 22.39], [7.854, 2.842, 24.355], [4.368, 8.091, 24.348], [9.613, 5.608, 22.6], [2.977, 3.737, 20.448], [4.361, 1.472, 22.875], [4.378, 4.495, 15.255], [0.759, 6.697, 20.864], [10.775, 5.739, 13.54], [10.534, 6.274, 18.378], [0.87, 8.089, 24.347], [7.549, 2.267, 16.19], [2.613, 5.602, 22.59], [9.612, 9.387, 23.98], [4.694, 2.91, 16.502], [2.485, 2.376, 19.007], [0.863, 10.529, 24.406], [8.141, 3.914, 17.168], [3.605, 0.515, 19.363], [9.816, 9.484, 18.858], [2.609, 0.354, 22.586], [0.86, 1.47, 22.88], [2.611, 4.134, 23.983], [3.828, 0.321, 17.29], [6.114, 8.133, 22.39], [2.383, 1.872, 16.323], [6.911, 6.941, 14.515], [0.838, 2.445, 10.662], [2.915, 5.216, 18.997], [9.986, 0.911, 14.108], [4.409, 8.738, 16.483], [9.248, 4.54, 15.37], [5.038, 6.308, 11.508], [8.431, 7.599, 18.23], [5.95, 10.088, 16.034], [5.302, 5.611, 18.688], [5.745, 0.95, 18.886], [0.887, 3.369, 14.375], [4.367, 9.732, 20.601], [1.967, 10.037, 19.224], [7.921, 3.756, 13.317], [1.284, 5.217, 16.085], [10.604, 8.285, 16.216]]}, "run_times": ["melt and quench of 2 cells with the learned potential PET-MAD, 64 runs (162 atoms): 2,190 to 7,304 s each on 4 vCPUs (AMD EPYC, Intel Xeon).", "r²SCAN relaxation, 128 runs (162 atoms): 320 to 14,587 s each on 16 vCPUs (AMD EPYC, Intel Xeon).", "HSE06 single point, 3 runs (162 atoms): 591 to 923 s each on 16 vCPUs (AMD EPYC)."]}